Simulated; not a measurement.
{"formula": "Ho2Ti2O7", "space_group": "Fd-3m", "property": "effective masses", "method": {"name": "r²SCAN without spin–orbit coupling or phonons, as the bare bands' conductivity masses, averaged over each edge's carriers at 300 K", "program": "Our DFT code and BoltzTraP2 26.3.1", "known_error": "We have no test with 4f electrons in the core, and in our tests against HSE06 with spin–orbit coupling, r²SCAN's mean masses were 8% off for the electrons of 12 semiconductors and 13% off for the holes of nine, which were mostly too light."}, "notes": ["The distance to the next band is the least at one k-point, among the states within 0.1 eV of the edge.", "Real 4f levels, which are left out, can lie within the gap, and then take the place of a band edge.", "The remaining notes are on the crystal's structure and ground state.", "A real form can lie above another if it is made at high pressure or temperature. DFT can also misrank two forms, as r²SCAN puts rutile above anatase, and hcp Co above bcc.", "Ho is calculated as trivalent, with its 4f electrons held in the core, so their moment and levels are left out. Its PAW file is pslibrary's, regenerated with an added f projector that was set by agreement with VASP.", "The gap in r²SCAN is usually too narrow, but the 4f levels that are left out, above all Pr's and Tb's, can really lie inside a wide gap, and make the real one narrower still."], "values": {"electron_mass_mₑ": 1.3, "electron_density_of_states_mass_mₑ": 1.8, "effective_density_of_conduction_states_at_300_K_per_cm3": 5.9e+19, "conduction_bottom_at": "Γ", "distance_to_the_next_conduction_band_eV": 0.0, "hole_mass_mₑ": 1.3, "hole_density_of_states_mass_mₑ": 5.3, "effective_density_of_valence_states_at_300_K_per_cm3": 3e+20, "valence_top_at": "X", "distance_to_the_next_valence_band_eV": 0.0}, "structure": {"origin_choice": 2, "cell": {"a": 10.054}, "sites": [["Ho", "16c", 0, 0, 0], ["Ti", "16d", 0.5, 0.5, 0.5], ["O", "8a", 0.125, 0.125, 0.125], ["O", "48f", 0.4192, 0.125, 0.125]], "relaxed_in": "r²SCAN", "starting_structure": "a calculated one from the Materials Project"}, "ground_state": {"method": "r²SCAN", "program": "our DFT code", "energy_above_hull_meV_per_atom": 14, "magnetic_order_without_4f_moments": "none"}, "notes_on_the_results": {"notes": ["Two bands meet at the conduction bottom.", "Two bands meet at the valence top.", "The remaining notes are on the crystal's structure and ground state.", "The crystal lies 14 meV per atom above another structure of this formula, one from the Materials Project in space group P2_1."]}, "run_times": {"this_property": ["Our DFT code, r²SCAN single point with band energies, 2 runs (22 atoms, 4×4×4 k-mesh): 11 s (bands at 1 k-point) and 13 s (bands at 16 k-points) on 4 vCPUs (AMD EPYC).", "Our DFT code, r²SCAN single point with band energies, 5 runs (22 atoms, 4×4×4 k-mesh): from 10 s (bands at 50 k-points) to 32 s (bands at 209 k-points) on 16 vCPUs, summing to 99 s.", "BoltzTraP2, band interpolation and Boltzmann transport (22 atoms, 13 bands, 331 irreducible k-points): 17 s on 4 vCPUs (AMD EPYC).", "Together these used 29 vCPU-minutes."]}}